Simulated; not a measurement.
{"formula": "Dy5Mo2O12", "space_group": "C2", "property": "magnetic ordering temperature, exchange couplings and magnons", "method": {"name": "r²SCAN+U (U = 2.7 eV on Mo) fit to collinear orders' energies, with a classical Monte Carlo", "program": "Our DFT code and UppASD 6.0.2", "known_error": "On oxides and fluorides with a U it was mostly too low, and came within a quarter of the measured ordering temperature for 7 of 9 in our first test but only 1 of 11 in a second, where it gave 0.1 to 2 times the measured one, and it was far too high for a ferromagnetic iodide."}, "notes": ["The couplings are from the energies of collinear orders, with the relaxed crystal held. 15 runs were made, in cells of up to 76 atoms. The k-meshes have 9 to 18 points.", "The magnons are from linear spin-wave theory without anisotropy.", "The Curie–Weiss temperature is much rougher than an ordering temperature, and can have the wrong sign where couplings compete.", "A coupling's neighbours are the number of such pairs that an atom of its first site has, on average.", "With the same couplings, quantum spins S would have mean-field and Curie–Weiss temperatures (S + 1)/S times as large as these classical ones.", "With a U the couplings and magnons may still be too strong. Classical spins order too low, which can hide that in the temperature.", "An element's sites are numbered as they come in the structure.", "The remaining notes are on the crystal's structure and ground state.", "Dy is calculated as trivalent, with its 4f electrons held in the core, so their moment and levels are left out. Its PAW file is pslibrary's, regenerated with an added f projector that was set by agreement with VASP.", "The gap in r²SCAN+U may be too narrow, but a U on Mo or W can also open a gap in a crystal that is really a metal.", "r²SCAN+U can choose the wrong magnetic order, or give one to a crystal that really has none.", "With a U, an order of the d orbitals can distort a crystal far more than it really does."], "caution": "Some of these results are doubtful; see the notes after them.", "structure": {"cell": {"a": 12.243, "b": 5.747, "c": 7.478, "beta": 107.97}, "sites": [["Dy", "2a", 0, 0, 0], ["Dy", "4c", 0.1866, 0.5044, 0.3231], ["Dy", "4c", 0.1951, 0.5001, 0.861], ["Mo", "2b", 0, 0.2391, 0.5], ["Mo", "2b", 0, 0.7944, 0.5], ["O", "4c", 0.0003, 0.5133, 0.6835], ["O", "4c", 0.0005, 0.0146, 0.2972], ["O", "4c", 0.1534, 0.7503, 0.0728], ["O", "4c", 0.1563, 0.2545, 0.0772], ["O", "4c", 0.1592, 0.7504, 0.582], ["O", "4c", 0.1687, 0.2665, 0.5839]], "relaxed_in": "r²SCAN+U (U = 2.7 eV on Mo)", "starting_structure": "a calculated one from the Materials Project"}, "values": {"neel_temperature_without_4f_moments_K": 3.7, "mean_field_temperature_without_4f_moments_K": 12, "curie_weiss_temperature_without_4f_moments_K": -11, "model_keeps_the_order": true, "magnon_bandwidth_meV": 7.0, "fastest_magnon_speed_km_per_s": 5.1, "slowest_magnon_speed_km_per_s": 0.25, "mean_spins_with_what_they_induce_μB": {"Mo1": 1.0}, "chief_couplings": [{"pair": "Mo1–Mo1", "distance_Å": 5.75, "neighbours": 2, "spins": "opposed", "J_meV": -1.42}, {"pair": "Mo1–Mo1", "distance_Å": 6.76, "neighbours": 4, "spins": "half opposed", "J_meV": -0.08}, {"pair": "Mo1–Mo1", "distance_Å": 7.48, "neighbours": 2, "spins": "parallel", "J_meV": 0.12}]}, "ground_state": {"method": "r²SCAN+U", "program": "our DFT code", "energy_above_hull_meV_per_atom": 0, "magnetic_order_without_4f_moments": "antiferromagnetic"}, "notes_on_the_results": {"notes": ["They are fitted to E = −Σ J e·e over pairs of unit vectors, so a positive J favours parallel spins. There are 6 couplings, out to 8.6 Å, which take in those of longer bonds. Of the couplings, 2 are too small to tell from none, and taken as none. The fit misses the energies by 0.02 meV per spin, where those energies span 3.3 meV per spin. The 4f spins of Dy are left out, since those electrons are held in the core. So these results are for the other spins alone. In the real crystal the 4f spins couple to those, which can change the order, its temperature and its magnons, most where the other spins' own couplings are weak.", "All of one atom's couplings add up to: Mo1 +3.10 meV. In such a sum each counts as positive where it favours this order. In the model, parallel spins lie 3.0 meV per spin above this order, with the structure held.", "In the model this order is stable against every small turn, so no spiral, canting or other order lies lower.", "In one direction its order has next to no stiffness, since its layers or chains are hardly coupled or since couplings cancel, and a lone layer or chain of such spins never quite orders. So the Monte Carlo's figure is only an estimate: the temperature at which the order spreads across the finite sample that was simulated, or across one of its layers. Whether and where the real crystal orders would depend on its anisotropy and on quantum fluctuations, which are left out.", "The remaining notes are on the crystal's structure and ground state.", "The crystal's relaxation began in space group C2/m with 19 atoms in the primitive cell, and didn't keep that symmetry.", "A U works against bonds between atoms of Mo or W, and favours moments in their place: in our tests with r²SCAN, it removed the pairs of MoO₂'s measured structure, and took the real La₂Mo₂O₇ from 9 to 67 meV per atom above the hull. Here such atoms have moments and lie near enough to bond, so those moments, the structure and any gap may be false."]}, "run_times": {"this_property": ["Our DFT code, r²SCAN+U single point, 15 runs (spin-polarised): from 31 s (38 atoms, 18 k-points) to 2.0 min (76 atoms, 12 k-points) on 16 vCPUs (AMD EPYC), summing to 17 min.", "UppASD, classical Heisenberg Monte Carlo temperature scan with the model's ground state and spin waves (2 spins and 8 couplings per cell, supercells of some thousands of spins): 17 s on 16 vCPUs (Intel Xeon).", "Together these used 4.6 vCPU-hours."]}}